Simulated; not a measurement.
{"formula": "AlAmTeO6", "space_group": "P-31c", "property": "relaxed structure and formation energy", "method": {"name": "r²SCAN", "program": "dft", "known_error": "On compounds of Pa to Cm in our tests, with or without rVV10, it missed over 50 measured formation enthalpies by 0.07 to 0.08 eV per atom and 147 volumes by 2.2% on average."}, "notes": ["DFT took every step of the relaxation. No distortion of lower symmetry was looked for, except any that an order of spins or orbitals brings, so the crystal may be unstable against one.", "The values with spin–orbit coupling rest on a further run, with no atom moved and the spins started along c. All the others leave it out. With Pa to Cm we haven't tested the coupling's effect on the formation energy against measurement, and it can differ much between functionals and between programs.", "The hull is built from a list of measured and predicted phases of these elements, in the same method. Most of those were relaxed by a learned potential and then loosely by DFT, which in a few left the potential's cell as it was.", "In our tests the cohesive energies of Th to Cm missed by up to 1 eV per atom.", "The density takes Am's mass number as 243.", "Our list of phases has no other structure of this formula, so none was compared.", "Nearly all the compounds of Am from which the hull is built are copies of like elements' compounds, so a missing competing phase is likelier than usual.", "A partly filled 5f shell has several states in r²SCAN, and a calculation can end in one that is up to 0.1 eV per atom above the lowest, with another gap and another ranking of the magnetic orders. In our tests against measurement, r²SCAN bound trivalent americium too weakly, by about 0.8 eV for each Am atom, and tetravalent by 0.4. So it can make americium divalent where it really isn't.", "The moments on americium are the spins alone, without the orbital moment. In trivalent americium, the usual kind, the orbital moment cancels the spin, so americium may really have no moment.", "Americium has no stable isotope, so this crystal is radioactive.", "With spin–orbit coupling a gap in r²SCAN is usually too narrow, so it needn't be nearer the real one than the gap without.", "r²SCAN can choose the wrong magnetic order, or give one to a crystal that really has none."], "caution": "Some of these results are doubtful; see the notes after them.", "values": {"formation_energy_eV_per_atom": -2.401, "energy_above_hull_meV_per_atom": 0, "cohesive_energy_eV_per_atom": 5.2, "band_gap_eV": 0.64, "gap_is_direct": false, "least_direct_gap_eV": 0.66, "density_g_per_cm3": 7.27, "volume_Å3_per_atom": 12.53, "magnetic_order": "ferromagnetic", "kind_of_order_is_decided_in_this_method": false, "net_moment_μB_per_formula_unit": 6.0, "formation_energy_with_spin_orbit_eV_per_atom": -2.404, "band_gap_with_spin_orbit_eV": 0.47, "dimensions_of_bonding": 3, "is_polar": false, "nearest_neighbours_Å": {"Al–O": 1.91, "Te–O": 1.93, "Am–O": 2.4}, "neighbours": {"Al": "6 O at 1.91 Å [AlO₆ octahedron, angles 81 to 95°]", "Am": "6 O at 2.40 Å [AmO₆ octahedron, angles 85 to 95°]", "Te": "6 O at 1.93 Å [TeO₆ octahedron, angles 81 to 95°]", "O": "1 Al at 1.91 Å, 1 Te at 1.93 Å (Al–O–Te 99°) and 1 Am at 2.40 Å"}, "shortest_distances_of_other_pairs_Å": {"Al–Am": 3.88}, "lowest_mixture_of_other_formulas": [{"formula": "Al2TeO6", "space_group": "P4_2/mnm", "share_of_atoms": 0.5, "formation_energy_eV_per_atom": -2.38, "structure_is_by_analogy": true}, {"formula": "AmO2", "space_group": "Fm-3m", "share_of_atoms": 0.333, "formation_energy_eV_per_atom": -3.092}, {"formula": "TeO2", "space_group": "P2_12_12_1", "share_of_atoms": 0.167, "formation_energy_eV_per_atom": -1.059, "structure_is_from": "our own calculations"}], "energy_above_that_mixture_meV_per_atom": -4}, "structure": {"cell": {"a": 5.05, "c": 10.214}, "sites": [["Al", "2c", "1/3", "2/3", 0.25], ["Am", "2b", 0, 0, 0], ["Te", "2d", "2/3", "1/3", 0.25], ["O", "12i", 0.0022, 0.3728, 0.1458]], "relaxed_in": "r²SCAN", "before_relaxation": {"source": "a guess, made by putting other elements into another crystal's structure, with its cell estimated from like compounds, by learned potentials and a fit to DFT's volumes", "space_group": "P-31c", "cell": {"a": 5.046, "c": 10.3}, "sites": [["Al", "2c", "1/3", "2/3", 0.25], ["Am", "2b", 0, 0, 0], ["Te", "2d", "2/3", "1/3", 0.25], ["O", "12i", 0.0029, 0.3741, 0.1451]]}}, "notes_on_the_results": {"notes": ["Through its 6 O, Al shares edges with 3 Te, and corners with 6 Am. Through its 6 O, Am shares corners with 6 Al and 6 Te. Through its 6 O, Te shares edges with 3 Al, and corners with 6 Am.", "The formation energy is relative to fcc Al, distorted double hcp Am (antiferromagnetic in r²SCAN, unlike the real metal), trigonal Te and O₂ molecules.", "The TeO₂ in the mixture lies 2 meV per atom below its usual form, which is in space group P4_32_12 (COD 1530871).", "The relaxed crystal is itself among the listed phases, one built by analogy with a form of NdAlTeO₆.", "The magnetic order is undecided, since the lowest states are too close to rank with confidence.", "A distortion to a lower symmetry strains the crystal by up to 0.8% and shifts atoms by up to 0.02 Å, which is averaged out in the structure that is given.", "The band gap is indirect, from M to a point near k = (0.43, 0.13, 0.45). Both edges of the gap belong to the majority spin. The least direct gap within one spin lies at a point near k = (0.41, 0.18, 0.26). r²SCAN puts the filled 5f levels of americium too high and the empty ones too low, so the real gap may be much wider than r²SCAN's, as it was by 1.5 to 2 eV in our tests of three dioxides. Here k is in the reciprocal axes of the conventional cell.", "Spin–orbit coupling changes the gap by at most a third, and on average narrows the direct gaps by under a third of the least one, so the bands are taken not to be inverted by it."]}, "run_times": {"relaxation_and_ground_state": ["r²SCAN single point, 5 runs (18 atoms, spin-polarised): from 13 s (48 k-points) to 40 s (96 k-points, light settings) on 4 vCPUs, summing to 2.5 min.", "r²SCAN single point, 23 runs (spin-polarised): from 18 s (18 atoms, 60 k-points, light settings) to 15 min (72 atoms, 64 k-points) on 16 vCPUs, summing to 43 min.", "r²SCAN relaxation, 6 runs (spin-polarised): from 1.8 min (18 atoms, 256 k-points, 6 steps) to 67 min (72 atoms, 24 k-points, 13 steps) on 16 vCPUs (Intel Xeon), summing to 1.7 h.", "r²SCAN single point with band energies, 4 runs (18 atoms, spin-polarised): from 17 s (60 k-points, bands at 21 k-points) to 2.0 min (180 k-points, bands at 61 k-points) on 16 vCPUs, summing to 3.9 min.", "r²SCAN+SOC single point with band energies, 2 runs (18 atoms, 60 k-points): 4.6 min (bands at 21 k-points) and 19 min (with a search for the band edges over many further k-points) on 16 vCPUs (Intel Xeon).", "Together these used 46 vCPU-hours."]}}